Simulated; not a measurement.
{"formula": "MnCl2·2H2O", "space_group": "C2/m", "property": "Raman spectrum", "method": {"name": "harmonic modes at Γ, from force constants by displacements in r²SCAN+U+rVV10, and Raman tensors by perturbation theory in PBEsol, with Placzek's formula for a powder's areas at 532 nm and 300 K, off resonance", "program": "The DFT code, with our own scripts for the modes, their symmetries and their areas", "known_error": "In our tests on 11 magnets with a gap, ten of them with a U, half of 62 measured Raman lines were met within 1.2%, and nine in ten within 3.8%."}, "notes": ["Strongest means of largest area. Widths aren't calculated, and a narrow line may stand taller.", "At third order the DFT code takes a magnet only in a GGA without a U, whose gap is usually far too narrow, and the response may then be several times too large. So the lines' areas, the permittivity and any longitudinal frequency are unsettled, and nothing that rests on them counts as a value.", "A mode whose frequency is imaginary or zero has no Raman strength.", "Only a few kinds of bond are examined in naming a mode's motion, so it may also stretch others.", "Scattering by magnons is left out.", "A negative frequency is an imaginary one.", "The remaining notes are on the crystal's structure and ground state.", "In our tests on oxides of divalent Mn or Ni, the gap in r²SCAN with a U was mostly too narrow, by up to 1.8 eV.", "r²SCAN+U+rVV10 can choose the wrong magnetic order, or give one to a crystal that really has none."], "caution": "Some of these results are doubtful; see the notes after them.", "structure": {"cell": {"a": 7.232, "b": 8.659, "c": 3.666, "beta": 97.5}, "sites": [["Mn", "2a", 0, 0, 0], ["O", "4g", 0, 0.2457, 0], ["H", "8j", 0.0825, 0.3126, 0.1608], ["Cl", "4i", 0.2478, 0, 0.5517]], "relaxed_in": "r²SCAN+U+rVV10 (U = 1.7 eV on Mn)", "starting_structure": "a measured one from the Crystallography Open Database"}, "values": {"lines_allowed_by_symmetry": 12, "strongest_line_cm-1": null, "strongest_line_percent_of_area": null, "strongest_line_efficiency_1e-9_per_cm_per_sr": null, "total_efficiency_1e-9_per_cm_per_sr": null, "lines": [{"frequency_cm-1": -19, "symmetry": "Bg", "area_percent_of_strongest": null, "kinetic_energy_and_motion": "O 49%, Cl 49%"}, {"frequency_cm-1": 129, "symmetry": "Bg", "area_percent_of_strongest": null, "kinetic_energy_and_motion": "O 77%, Cl 18%; shifts H₂O groups"}, {"frequency_cm-1": 141, "symmetry": "Ag", "area_percent_of_strongest": null, "kinetic_energy_and_motion": "Cl 100%"}, {"frequency_cm-1": 191, "symmetry": "Bg", "area_percent_of_strongest": null, "kinetic_energy_and_motion": "O 55%, Cl 33%; shifts H₂O groups"}, {"frequency_cm-1": 198, "symmetry": "Ag", "area_percent_of_strongest": null, "kinetic_energy_and_motion": "Cl 91%"}, {"frequency_cm-1": 365, "symmetry": "Ag", "area_percent_of_strongest": null, "kinetic_energy_and_motion": "O 81%; shifts H₂O groups"}, {"frequency_cm-1": 375, "symmetry": "Bg", "area_percent_of_strongest": null, "kinetic_energy_and_motion": "H 96%; turns H₂O groups"}, {"frequency_cm-1": 536, "symmetry": "Ag", "area_percent_of_strongest": null, "kinetic_energy_and_motion": "H 100%; turns H₂O groups"}, {"frequency_cm-1": 581, "symmetry": "Bg", "area_percent_of_strongest": null, "kinetic_energy_and_motion": "H 91%; turns H₂O groups"}, {"frequency_cm-1": 1640, "symmetry": "Ag", "area_percent_of_strongest": null, "kinetic_energy_and_motion": "H 93%; bends H₂O groups"}, {"frequency_cm-1": 3534, "symmetry": "Ag", "area_percent_of_strongest": null, "kinetic_energy_and_motion": "H 96%; stretches O–H symmetrically"}, {"frequency_cm-1": 3577, "symmetry": "Bg", "area_percent_of_strongest": null, "kinetic_energy_and_motion": "H 92%; stretches O–H antisymmetrically"}], "optical_modes_by_where_symmetry_allows_them": {"Raman": "6Ag + 6Bg", "infrared": "5Au + 7Bu"}, "mean_electronic_permittivity_in_PBEsol": null}, "ground_state": {"method": "r²SCAN+U+rVV10", "program": "dft", "energy_above_hull_meV_per_atom": 0, "magnetic_order": "antiferromagnetic"}, "notes_on_the_results": {"notes": ["By the unsettled areas, the line of largest area above 50 cm⁻¹, at 3534 cm⁻¹ and of symmetry Ag, has an efficiency of 282 × 10⁻⁹ per cm and steradian, and 39% of the area of all the lines above 50 cm⁻¹. Together, they have 723 × 10⁻⁹ per cm and steradian.", "In the vibration at 3534 cm⁻¹, with the largest move of an atom taken as 0.1 Å, the first-order changes of length include +0.10 Å for O–H (0.97 Å long).", "With a least direct gap of only 2.41 eV in PBEsol, the Raman strengths are rough, and in our test a gap of 1.2 eV gave ZnO the wrong strongest line. They grow fast as a gap narrows, so any error in the gap shows in them, and a laser of 2.33 eV that is near the real gap, or above it, gives other strengths, by resonance.", "The lowest frequency is too near zero to tell whether the crystal would distort, since for such a vibration a real one under 33 cm⁻¹ can't be told from an imaginary one.", "Its harmonic spectrum, by frozen waves, leaves it unsettled whether any mode is imaginary. The lowest came out at 19i cm⁻¹ at Γ."]}, "run_times": {"this_property": ["r²SCAN+U+rVV10 finite-difference Γ-point phonons with their ground state (18 atoms, 45 k-points, spin-polarised): 85 s on 16 vCPUs (AMD EPYC).", "PBEsol single point (18 atoms, 45 k-points, spin-polarised): 9 s on 4 vCPUs (Intel Xeon).", "PBEsol single point (18 atoms, 192 k-points, spin-polarised): 8 s on 16 vCPUs (Intel Xeon).", "PBEsol DFPT Raman tensors and χ⁽²⁾ with their ground state (18 atoms, 4×4×4 k-mesh, 144-point k-mesh for the field's response in a reduced basis, spin-polarised): 19 min on 16 vCPUs (Intel Xeon).", "PBEsol single point with band energies, 3 runs (18 atoms, 192 k-points, spin-polarised): from 13 s (bands at 17 k-points) to 17 s (bands at 101 k-points) on 16 vCPUs (Intel Xeon), summing to 45 s.", "Together these used 5.8 vCPU-hours."]}}